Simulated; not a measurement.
{"formula": "NaI", "space_group": "Fm-3m", "property": "relaxed structure and ground state", "method": {"name": "r²SCAN", "program": "VASP 6.6.1", "in_general": "The crystal is relaxed with density functional theory in VASP, a plane-wave PAW code, using r²SCAN, a meta-GGA functional, with spin. DFT starts from a learned potential's guess (PET-MAD or PET-OMat) where that lies near the starting structure, and from the starting structure too where the guess goes far. A few collinear magnetic orders are tried wherever a moment survives, and the relaxation keeps the starting symmetry unless such an order lowers it. All this is at 0 K, for perfectly ordered crystals, without zero-point energy, spin–orbit coupling, a Hubbard U or long-range dispersion forces. VASP gives the energies, forces and stresses, and our own optimiser moves the atoms and the cell, with the stress corrected for the finite cutoff.", "caveats": ["Spin–orbit coupling, which is left out, may narrow this gap. In our tests on 207 iodides, pooled over methods from PBE and r²SCAN to hybrids and G₀W₀, it took 0.2 eV off the gap in the median, and up to 0.5."]}, "values": {"volume_Å3_per_atom": 33.66, "density_g_per_cm3": 3.7, "formation_energy_eV_per_atom": -1.488, "cohesive_energy_eV_per_atom": 2.65, "band_gap_eV": 4.46, "least_direct_gap_eV": 4.46, "magnetic_order": "none"}, "structure": {"cell": {"a": 6.458}, "sites": [["Na", "4a", 0, 0, 0], ["I", "4b", 0.5, 0.5, 0.5]], "relaxed_in": "r²SCAN", "starting_structure": "a measured one from the Crystallography Open Database", "before_relaxation": {"space_group": "Fm-3m", "cell": {"a": 6.473}, "sites": [["Na", "4a", 0, 0, 0], ["I", "4b", 0.5, 0.5, 0.5]]}}, "measured": ["Measured at an unlisted temperature: a = 6.473 Å (Wyckoff, Crystal Structures, volume 1, 1963; COD 9008681). The relaxed volume is 0.7% smaller."], "notes_on_the_results": {"notes": ["Relaxed NaI: space group Fm-3m, 2 atoms in the primitive cell, 33.66 Å³ per atom, 3.70 g/cm³", "Neighbours: Na has 6 I at 3.23 Å [NaI₆ octahedron]. I has 6 Na at 3.23 Å.", "Formation energy: −1.488 eV per atom, from bcc Na (space group Im-3m) and solid I₂ (space group Cmce).", "Cohesive energy: 2.65 eV per atom, from free atoms. The elements' own are Na 1.08, I 1.25. These all leave out spin–orbit coupling, which usually lowers a free atom's energy more than a bound one's, and so would probably lower the crystal's cohesive energy by up to about 0.16 eV per atom.", "Magnetism: no moments survive from a start with parallel spins.", "Band gap (r²SCAN): 4.46 eV, direct, at Γ. Spin–orbit coupling, which is left out, may narrow this gap. In our tests on 207 iodides, pooled over methods from PBE and r²SCAN to hybrids and G₀W₀, it took 0.2 eV off the gap in the median, and up to 0.5."]}, "run_times": {"this_calculation": ["VASP, r²SCAN single point, 2 runs (2 atoms): 34 s (4×4×4 k-mesh, spin-polarised, light settings) and 35 s (7×7×7 k-mesh) on 4 vCPUs (AMD EPYC).", "The learned potential PET-OMat, finite-difference Hessian to precondition DFT's relaxation (2 atoms): 7 s on 4 vCPUs (AMD EPYC).", "VASP, r²SCAN relaxation (2 atoms, 4×4×4 k-mesh, 3 steps): 62 s on 4 vCPUs (AMD EPYC).", "VASP, r²SCAN single point with band energies (2 atoms, 5×5×5 k-mesh, bands at 49 k-points): 61 s on 4 vCPUs (AMD EPYC).", "Together these used 13 vCPU-minutes."]}}